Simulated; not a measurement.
{"formula": "Na2ZnCoF6", "space_group": "P2_1/c", "property": "altermagnetism and spin splitting", "method": {"name": "r²SCAN+U (U = 2.3 eV on Co)", "program": "dft", "known_error": "Its classing of a given order agreed with a second analysis for all 137 antiferromagnets in our tests, so it is as sure as the calculated order and structure."}, "notes": ["The remaining notes are on the crystal's structure and ground state.", "In our tests on five chlorides and bromides, the gap in r²SCAN with a U was up to 1.5 eV too narrow. We have tested no fluoride, whose gap may be several eV too narrow.", "r²SCAN+U can choose the wrong magnetic order, or give one to a crystal that really has none."], "caution": "Some of these results are doubtful; see the notes after them.", "structure": {"cell": {"a": 5.377, "b": 5.597, "c": 9.4, "beta": 124.73}, "sites": [["Na", "4e", 0.2314, 0.0618, 0.7502], ["Zn", "2a", 0, 0, 0], ["Co", "2d", 0.5, 0, 0.5], ["F", "4e", 0.1351, 0.2008, 0.4402], ["F", "4e", 0.246, 0.6997, 0.4434], ["F", "4e", 0.3601, 0.0428, 0.2489]], "relaxed_in": "r²SCAN+U (U = 2.3 eV on Co)", "starting_structure": "a calculated one from the Alexandria database"}, "values": {"is_altermagnet": false, "largest_spin_moment_within_a_sphere_μB": 2.64, "best_other_order_less_best_altermagnet_meV_per_magnetic_atom": -0.2}, "ground_state": {"method": "r²SCAN+U", "program": "dft", "energy_above_hull_meV_per_atom": 1, "magnetic_order": "antiferromagnetic"}, "notes_on_the_results": {"notes": ["In the calculated order, spins are opposed in all of the Co–Co pairs at 5.38 Å and in half at 5.48 Å. The real crystal's pattern can be another.", "It isn't an altermagnet, since a translation takes one spin's atoms to the other's, which makes the two spins' bands the same at every k-point. Of the orders that were searched, the best altermagnet lies within 0.5 meV per Co of it, which is too close to rank. That compares the best order of each sort on the structure and k-points of the search's rougher runs, and so leaves out what each gains by relaxing."]}}